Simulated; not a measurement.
{"formula": "SrLaMnSnO6", "space_group": "P1", "property": "magnetic ground state among collinear orders", "method": {"name": "r²SCAN+U (U = 1.7 eV on Mn)", "program": "dft", "known_error": "On oxides and halides with a U in our tests, it told rightly whether a magnet has a net moment or is an antiferromagnet in 158 of 184, missed measured ordered moments by 0.3 μB on average, and gave an order to 10 of 11 that really have none. Its competing phases and elements may have used one too. Put on one zero, their energies agreed within 0.13 meV per atom in nine of ten, but about one magnetic run in fifty ended in another state."}, "notes": ["The moments are spins alone, and a site's is that within a sphere whose radius is about 0.4 of its atom's shortest bond.", "A label such as Mn2 counts that element's sites, in the structure's order.", "The values with spin–orbit coupling rest on a further run, with no atom moved and the spins started along c. All the others leave it out.", "In our tests on oxides, the gap in r²SCAN with a U missed measured ones by 0.5 eV on average, and was about as often too wide as too narrow.", "With a U, an order of the d orbitals can distort a crystal far more than it really does."], "caution": "Some of these results are doubtful; see the notes after them.", "values": {"magnetic_order": "ferromagnetic", "kind_of_order_is_decided_in_this_method": true, "net_moment_μB_per_formula_unit": 4.0, "magnetisation_T": 0.36, "site_moments_μB": {"Mn2": 3.34, "Mn1": 3.35, "O10": 0.03, "O2": 0.04, "O11": 0.03, "O3": 0.04}, "with_spin_orbit": {"sizes_of_spin_moments_μB": {"Mn": 3.34}, "net_spin_moment_μB_per_formula_unit": 4.0}, "without_it_on_the_same_k_points": {"sizes_of_spin_moments_μB": {"Mn": 3.34}, "net_spin_moment_μB_per_formula_unit": 4.0}, "list_of_orders_from_another_structure_or_filling": [{"order": "parallel spins", "energy_meV_per_magnetic_atom": 0}, {"order": "spins opposed in all of the Mn–Mn pairs at 5.60 Å and none at 5.63 Å", "energy_meV_per_magnetic_atom": 1.7}, {"order": "spins opposed in none of the Mn–Mn pairs at 5.60 Å and all at 5.63 Å", "energy_meV_per_magnetic_atom": 2.3}, {"order": "spins opposed in half of the Mn–Mn pairs at 5.60 Å and half at 5.63 Å", "energy_meV_per_magnetic_atom": 2.5}]}, "structure": {"cell": {"a": 5.713, "b": 5.761, "c": 7.825, "alpha": 89.38, "beta": 89.6, "gamma": 86.27}, "sites": [["Sr", "1a", 0, 0, 0], ["Sr", "1a", 0.4937, 0.5571, 0.5018], ["La", "1a", 0.007, 0.0736, 0.5006], ["La", "1a", 0.5118, 0.4932, 0.0029], ["Mn", "1a", 0.0031, 0.5335, 0.2507], ["Mn", "1a", 0.5003, 0.0294, 0.752], ["Sn", "1a", 0.5024, 0.0269, 0.2519], ["Sn", "1a", 0.9996, 0.536, 0.7509], ["O", "1a", 0.0853, 0.547, 0.0091], ["O", "1a", 0.1976, 0.8096, 0.7095], ["O", "1a", 0.2226, 0.8342, 0.2926], ["O", "1a", 0.2753, 0.3218, 0.289], ["O", "1a", 0.284, 0.2998, 0.7089], ["O", "1a", 0.4324, 0.0579, 0.9928], ["O", "1a", 0.5854, 0.0141, 0.5105], ["O", "1a", 0.7011, 0.7521, 0.7968], ["O", "1a", 0.7178, 0.7298, 0.2085], ["O", "1a", 0.7686, 0.2383, 0.2153], ["O", "1a", 0.7869, 0.2708, 0.7899], ["O", "1a", 0.9311, 0.5114, 0.4916]], "relaxed_in": "r²SCAN+U (U = 1.7 eV on Mn)", "starting_structure": "a calculated one from the Alexandria database"}, "ground_state": {"method": "r²SCAN+U", "program": "dft", "energy_above_hull_meV_per_atom": 33}, "notes_on_the_results": {"notes": ["By their coarse meshes of k-points, the list's energies can be several meV off.", "The runs in the list of orders had another structure, spin state or filling of the orbitals than the ground state, so their energies don't measure the coupling of its spins.", "The crystal's relaxation began in space group Pc with 20 atoms in the primitive cell, and didn't keep that symmetry.", "This is the lowest state found from 13 collinear starts. The list's distances and energies, per Mn, are from rougher runs with fewer k-points, on the structure to which parallel spins first relaxed. With the two compared states relaxed and with the full k-points, the best other state of short period (spins opposed in all of the pairs at 5.60 Å and all at 5.63 Å) lies 3.6 meV per Mn higher. An order that turns over less often, as with two layers up and two down, lies closer to parallel spins, at +1.7 meV per Mn in the rougher runs, but isn't counted as the best other state. At least one more order whose period is longer than the shortest in its direction lies closer too, and isn't counted either. The gap depends on the magnetic order: on the k-points of the final runs in r²SCAN+U, an order with opposed spins at +3.6 meV per Mn has a gap about 0.6 eV wider than the given order's. The list leaves out further states, from +2.8 up.", "Parallel spins gain 84 meV per Mn by a distortion that changes the crystal's symmetry, to which an opposed order led, and the comparison allows for that.", "The electrons with a U may settle in several states, and this is the lowest that a search found in this cell. The orbitals with a U have less symmetry than the starting structure, and the atoms were free to follow."]}}